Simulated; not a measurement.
{"formula": "Tm2Ru3Ge5", "space_group": "Ibam", "property": "optical response and colour of a metal", "method": {"name": "r²SCAN", "program": "our DFT code", "known_error": "In our tests on 21 metals, its reflectance near 633 nm missed the measured one by 4 percentage points in the median, but by 19 to 28 in copper, TiN and AuAl₂, and in an earlier test by 38 in VN."}, "notes": ["The spectrum is that of independent particles, without local fields or spin–orbit coupling. The free electrons' damping isn't calculated, but taken as 0.1 eV. The transitions between bands are smeared by 0.1 eV, and their lifetimes, which would smooth peaks and dips, are left out.", "A reflectance is a flat surface's at normal incidence, and the colour is that of its mirror reflection in daylight. They and ε are means over polarisations. The film is free-standing and has that mean ε, and the sunlight is AM1.5G. The sphere is far smaller than the wavelength, and a value for a range is a mean over photon energy.", "The 4f electrons of Tm are held in the core, so every transition from or to them is missing.", "The lowest plasmon is taken as the first energy at which ε₁ rises through zero with an ε₂ under 2, or under 5 if that zero is sharp. The strongest peak of energy loss can lie far higher. Over 8 eV ε₁ often grazes zero, so the plasmon can be many eV wide, and another zero could have counted. Its energy hasn't been tested against measurement.", "The remaining notes are on the crystal's structure and ground state.", "Tm is calculated as trivalent, with its 4f electrons held in the core, so their moment and levels are left out. Its PAW file is pslibrary's, regenerated with an added f projector that was set by agreement with VASP."], "caution": "The crystal's structure or ground state is in some doubt; see the notes after the results.", "structure": {"cell": {"a": 9.746, "b": 12.41, "c": 5.691}, "sites": [["Tm", "8j", 0.2306, 0.3588, 0], ["Ru", "4a", 0, 0, 0.25], ["Ru", "8j", 0.0913, 0.6482, 0], ["Ge", "4b", 0.5, 0, 0.25], ["Ge", "8g", 0, 0.2063, 0.25], ["Ge", "8j", 0.1764, 0.0872, 0]], "relaxed_in": "r²SCAN", "starting_structure": "a calculated one from the Materials Project"}, "values": {"unscreened_plasma_energy_of_free_electrons_eV": 1.6, "least_unscreened_plasma_energy_over_polarisations_eV": 0.83, "polarisation_of_plasmon_and_onset": "along c", "lowest_plasmon_eV": 18.7, "interband_onset_eV": null, "reflectance_percent": {"450 nm": 45, "550 nm": 45, "633 nm": 43, "650 nm": 43}, "permittivity_at_633_nm": {"ε1": 12, "ε2": 15}, "interband_ε2": {"0.5 eV": 23, "0.75 eV": 30, "1 eV": 25, "1.25 eV": 17, "1.5 eV": 19, "2 eV": 15, "3 eV": 16, "5 eV": 12}, "colour_CIELAB": {"L*": 72, "a*": -2, "b*": -1, "C*": 2}, "sunlight_absorbed_by_an_opaque_piece_percent": 53, "daylight_through_a_10_nm_film_percent": 26, "width_of_hyperbolic_range_eV": 0.0, "absorption_of_a_small_sphere_in_water_um2_per_um3": {"400 to 700 nm": 9.8, "700 to 1350 nm": 4.9}, "mean_interband_ε2_from_800_to_2500_nm": 23}, "ground_state": {"method": "r²SCAN", "program": "our DFT code", "energy_above_hull_meV_per_atom": 0, "magnetic_order_without_4f_moments": "none"}, "notes_on_the_results": {"notes": ["The free electrons' plasma energy is 1.60 eV (1.6 along a, 0.8 along b and 2.1 along c). The plasmon is given for light polarised along c, where the crystal conducts best. That polarisation's ε₁ first rises through zero at 0.42 eV, but with an ε₂ of 34 that is too damped to count as a plasmon. The lowest zero that is sharp, or has little loss, is the plasmon at 18.70 eV.", "Up to 8 eV, the mean ε₂ of the transitions between bands has a local peak of 31 at 0.8 eV. For light polarised along c, the ε₂ of the transitions between bands is already over 1 at 0.3 eV, the lowest energy that is looked at, so no onset is given. A clear window, in which it stays under 1 just above the plasmon, is looked for only where the plasmon lies under 5 eV.", "At 633 nm, by axis, ε is 9.2 + 13i along a, 17 + 21i along b and 8.7 + 11i along c. Depending on the polarisation, it reflects 41% along a, 50% along b and 39% along c, a contrast of 11 points.", "The absorption of a small sphere of it in water has no strong, clear peak between 0.5 and 5 eV, but rises to 40 μm² per μm³ by 5 eV. The sphere's plasmon needs ε₁ near −3.5 and a small ε₂.", "From 4.67 eV to 6.01 eV, ε₁ is negative for one polarisation and positive for another, and that is the widest of several such stretches. But to count as hyperbolic it has to be larger in size than ε₂ in both, and no such range is 0.05 eV wide. Within that stretch it comes nearest at 5.12 eV, where ε is 1.7 + 11i along a, −1.6 + 12i along b and 0.17 + 12i along c.", "The remaining notes are on the crystal's structure and ground state.", "Learned potentials relaxed some other structures of this formula and put them higher, and DFT didn't calculate them, so one may still be lower."]}, "run_times": {"this_property": ["Our DFT code, r²SCAN single point with independent-particle optics (20 atoms, 192 k-points, 96-point k-mesh for the optics, 293 bands, k·p interpolation between the k-points): 1.7 min on 16 vCPUs (AMD EPYC)."]}}